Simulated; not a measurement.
{"formula": "ZrMn6GaSn5", "space_group": "P-6m2", "property": "Mössbauer parameters", "of": {"nucleus": "119Sn"}, "method": {"name": "r²SCAN", "program": "dft", "known_error": "In our tests its isomer shifts missed 27 measured ones by 0.12 mm/s on average, and its splittings were typically a quarter off, and too large for tin(II)."}, "notes": ["The parameters are for atoms at rest. Velocities are for the γ ray of 23.87 keV. The splitting has the sign of eQVzz, for the excited level's tabulated quadrupole moment Q of −132 mb (Stone, IAEA, INDC(NDS)-0833, 2021). A site's number counts its element's sites in the structure's order.", "The hyperfine field rests on the calculated magnetic order, leaves out its orbital and dipolar parts, and isn't given as a value. At Sb in Pd₂MnSb it was 15% too large (Phys. Rev. C 13, OSTI 7362589).", "The isomer shift is against CaSnO₃ or SnO₂, from the density at the nucleus by a straight line that is fitted to the measured shifts of 27 sites. How well it ranks similar crystals hasn't been tested.", "Spin–orbit coupling is left out, which can move the gradients at and beside Sn. In our tests it moved some heavy elements' by next to nothing, and Bi's in Bi₂Se₃ by over half.", "The gradients are those of the magnetic state, whose order, uneven filling of the orbitals or slight distortion can give a site a gradient or an asymmetry that the structure's symmetry forbids.", "The remaining notes are on the crystal's structure and ground state.", "r²SCAN puts grey tin, the reference for Sn, about 0.1 eV per atom too far below white tin, the metal (against the real difference in Mehl et al., arXiv:2010.07168). So a metal's formation energy can be about 0.1 eV too high for each Sn atom, as our fit to measured intermetallics also finds, with a wide scatter. That changes its energy above the hull only where elemental Sn is a competing phase.", "r²SCAN can give a metal moments that are too large, or that the real one lacks, and can choose the wrong order.", "r²SCAN's large moments on Mn made several metals' volumes over 5% too large in our tests."], "caution": "The crystal's structure or ground state is in some doubt; see the notes after the results.", "values": {"sites": {"Sn1": {"isomer_shift_mm_per_s": 2.06, "quadrupole_splitting_mm_per_s": 1.64, "Vzz_1e21_V_per_m2": -19.7, "asymmetry": 0.16, "Vzz_axis": "along c", "contact_hyperfine_field_T": null}, "Sn2": {"isomer_shift_mm_per_s": 1.64, "quadrupole_splitting_mm_per_s": 1.08, "Vzz_1e21_V_per_m2": -13.0, "asymmetry": 0.01, "Vzz_axis": "along c", "contact_hyperfine_field_T": null}, "Sn3": {"isomer_shift_mm_per_s": 2.06, "quadrupole_splitting_mm_per_s": 1.49, "Vzz_1e21_V_per_m2": -17.9, "asymmetry": 0.24, "Vzz_axis": "along c", "contact_hyperfine_field_T": null}, "Sn4": {"isomer_shift_mm_per_s": 1.88, "quadrupole_splitting_mm_per_s": -0.25, "Vzz_1e21_V_per_m2": 3.02, "asymmetry": 0.08, "Vzz_axis": "at right angles to c", "contact_hyperfine_field_T": null}}, "mean_isomer_shift_mm_per_s": 1.9}, "structure": {"cell": {"a": 5.506, "c": 8.987}, "sites": [["Zr", "1a", 0, 0, 0], ["Mn", "6n", 0.4966, 0.5034, 0.2395], ["Ga", "1c", "1/3", "2/3", 0], ["Sn", "1d", "1/3", "2/3", 0.5], ["Sn", "1e", "2/3", "1/3", 0], ["Sn", "1f", "2/3", "1/3", 0.5], ["Sn", "2g", 0, 0, 0.3302]], "relaxed_in": "r²SCAN", "starting_structure": "a calculated one from the Materials Project"}, "ground_state": {"method": "r²SCAN", "program": "dft", "energy_above_hull_meV_per_atom": 18, "magnetic_order": "antiferromagnetic"}, "notes_on_the_results": {"notes": ["At Sn1 the calculation gives a contact hyperfine field of size 18.9 T.", "At Sn2 the calculation gives a contact hyperfine field of zero.", "At Sn3 the calculation gives a contact hyperfine field of size 15.6 T.", "At Sn4 the calculation gives a contact hyperfine field of size 1.5 T.", "By Löwdin's projections, Sn1's valence shell holds 1.54 s and 2.82 p electrons, of which the p orbital along the axis of Vzz holds 1.14 electrons, and the two across it 0.84 each on average; Sn2's valence shell holds 1.39 s and 3.29 p electrons, of which the p orbital along the axis of Vzz holds 1.22 electrons, and the two across it 1.03 each on average; Sn3's valence shell holds 1.55 s and 2.94 p electrons, of which the p orbital along the axis of Vzz holds 1.20 electrons, and the two across it 0.87 each on average. These counts move charge from anions to cations, so they compare only between sites with like neighbours, and to about 0.03 electron. In our tests such counts followed large changes of a gradient, but not always those of about 10%. In a few test crystals an s electron was worth about +3.6 mm/s of shift, and a p electron −0.4.", "The remaining notes are on the crystal's structure and ground state.", "In its magnetic order, a distortion strains the crystal by up to 0.4% and shifts atoms by up to 0.08 Å, which is averaged out in the structure that is given."]}, "run_times": {"this_property": ["r²SCAN single point with electric field gradients, 2 runs (26 atoms, spin-polarised): 2.3 min (135 k-points) and 3.9 min (240 k-points) on 16 vCPUs (AMD EPYC).", "r²SCAN single point (26 atoms, 300 k-points, spin-polarised): 5.7 min on 16 vCPUs (AMD EPYC).", "Together these used 3.1 vCPU-hours."]}}